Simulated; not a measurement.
{"formula": "C11H14O3S2", "space_group": "P2_1", "property": "band gap under pressure", "method": {"name": "r²SCAN+rVV10, from cells of slightly less and more volume with the shape and atoms relaxed, at 0 K", "program": "dft", "known_error": "In our tests of r²SCAN on nine mostly stiff crystals without moments, the gap's dE/d ln V was on average 1.0 eV from the measured one and its dE/dP 7 meV per GPa, though a soft crystal's error per GPa can be many times that."}, "notes": ["Its molecules, chains or layers are only weakly bound to one another, so the modulus, and any slope per GPa, is rough.", "The remaining notes are on the crystal's structure and ground state.", "In a crystal of molecules, the gap in r²SCAN+rVV10 was typically 35 to 45% narrower than by G₀W₀ in our tests."], "caution": "The crystal's structure or ground state is in some doubt; see the notes after the results.", "structure": {"cell": {"a": 8.564, "b": 5.925, "c": 12.03, "beta": 106.78}, "sites": [["C", "2a", 0.0302, 0.0486, 0.3513], ["C", "2a", 0.1566, 0.0717, 0.4691], ["C", "2a", 0.1093, 0.5, 0.1864], ["C", "2a", 0.1759, 0.3547, 1.0091], ["C", "2a", 0.1812, 0.5296, 0.0878], ["C", "2a", 0.2429, 0.3795, 0.9177], ["C", "2a", 0.2557, 0.732, 0.0721], ["C", "2a", 0.3184, 0.5821, 0.9043], ["C", "2a", 0.3572, 0.8465, 0.7225], ["C", "2a", 0.3252, 0.7593, 0.9819], ["C", "2a", 0.4398, 0.8859, 0.6291], ["H", "2a", -0.0476, 0.9018, 0.3487], ["H", "2a", 0.0462, 0.6987, 0.6649], ["H", "2a", -0.0029, 0.4009, 0.1603], ["H", "2a", 0.1022, 0.0591, 0.5404], ["H", "2a", 0.0874, 0.0351, 0.2815], ["H", "2a", 0.0823, 0.6616, 0.2199], ["H", "2a", 0.1172, 0.1968, 1.0191], ["H", "2a", 0.2261, 0.2289, 0.4783], ["H", "2a", 0.1939, 0.4116, 0.259], ["H", "2a", 0.2376, 0.2423, 0.8573], ["H", "2a", 0.261, 0.8697, 0.1325], ["H", "2a", 0.3843, 0.9164, 0.9719], ["H", "2a", 0.4874, 0.0581, 0.6335], ["H", "2a", 0.5354, 0.7621, 0.6315], ["O", "2a", 0.2577, 0.9765, 0.7403], ["O", "2a", 0.2172, 0.6348, 0.484], ["O", "2a", 0.3944, 0.8819, 0.4052], ["S", "2a", 0.3, 0.8484, 0.4866], ["S", "2a", 0.4208, 0.5913, 0.7963]], "relaxed_in": "r²SCAN+rVV10", "starting_structure": "a measured one from the Crystallography Open Database"}, "values": {"gap_slope_with_pressure_meV_per_GPa": -207, "gap_slope_with_log_volume_eV": 2.31, "least_direct_gap_slope_with_log_volume_eV": 2.28, "hydrostatic_bulk_modulus_GPa": 11.2}, "ground_state": {"method": "r²SCAN+rVV10", "program": "dft", "energy_above_hull_meV_per_atom": 166, "band_gap_eV": 3.44, "magnetic_order": "none"}, "notes_on_the_results": {"notes": ["With 2% less and more volume (steps of 0.02 in ln V), and the shape and atoms relaxed, the pressure changes by +0.24 and −0.20 GPa, which is a bulk modulus of 11.2 GPa. Each 1% of volume changes a by 0.37%, b by 0.13% and c by 0.39%, and the angles too.", "The r²SCAN+rVV10 gap changes by −47 meV when squeezed and by +45 meV when stretched, so dE/d ln V is 2.31 eV and dE/dP is −206.8 meV per GPa.", "The least direct gap changes by −46 meV when squeezed and by +45 meV when stretched, so its dE/d ln V is 2.28 eV and its dE/dP is −204.4 meV per GPa.", "The remaining notes are on the crystal's structure and ground state.", "The crystal's relaxation moved far from the starting structure.", "Its volume ends 8% smaller and its cell's a ends 6% shorter than in the measured structure from which it began. The calculation leaves out thermal and zero-point expansion."]}, "run_times": {"this_property": ["r²SCAN+rVV10 relaxation in a fixed cell, 9 runs (60 atoms, 80 k-points): from 49 s (1 step) to 4.3 min (10 steps) on 16 vCPUs (Intel Xeon), summing to 21 min.", "r²SCAN+rVV10 single point with band energies, 3 runs (60 atoms, 18 k-points, bands at 35 k-points): 29 to 37 s each on 16 vCPUs (Intel Xeon), summing to 1.7 min.", "Together these used 6.1 vCPU-hours."]}}